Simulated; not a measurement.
{"formula": "Y2AgIn2", "space_group": "Amm2", "property": "Bader charges", "method": {"name": "r²SCAN, with Bader's analysis of the density", "program": "our DFT code", "known_error": "In our tests on over 100 crystals, our DFT code's and VASP's mean charges of an element differed by 0.01 e in the median, and by about 0.3 e at most, in perchlorates, where our DFT code's match a calculation with all the electrons."}, "notes": ["Sites are numbered by element in the order of the structure's list, and are given only where an element's atoms differ by 0.05 e or more.", "A Bader charge is not an oxidation state: in a salt it's usually smaller, and in an alloy it also counts how the atoms share the space.", "Our own script averages the atoms' charges, and gives any maximum of the density on a bond between two like atoms of a non-metal or metalloid to those atoms.", "Electrons between the atoms, as in an electride, count as an atom's unless the density has a maximum there."], "values": {"mean_charges_e": {"Y": 1.5, "Ag": -1.01, "In": -1.0}, "charges_of_unlike_sites_e": {"Y1": 1.53, "Y2": 1.47, "In1": -1.14, "In2": -0.86}, "mean_basin_volumes_Å3": {"Y": 18.0, "Ag": 25.8, "In": 30.8}}, "structure": {"cell": {"a": 3.525, "b": 4.678, "c": 14.977}, "sites": [["Y", "2a", 0, 0, 0], ["Y", "2a", 0, 0, 0.232], ["Ag", "2b", 0.5, 0, 0.4184], ["In", "2b", 0.5, 0, 0.6126], ["In", "2b", 0.5, 0, 0.8185]], "relaxed_in": "r²SCAN", "starting_structure": "a calculated one from the Alexandria database"}, "ground_state": {"method": "r²SCAN", "program": "our DFT code", "energy_above_hull_meV_per_atom": 36, "magnetic_order": "none"}, "run_times": {"this_property": ["Our DFT code, r²SCAN single point with Bader charges (5 atoms, 756 k-points): 26 s on 4 vCPUs (AMD EPYC)."]}}